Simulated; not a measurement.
{"property": "core-level binding energies and their shifts (XPS)", "surface": "amorphous Al₂O₃ with 7.2 OH per nm²", "species": "Hf(NEt2)4 (tetrakis(diethylamido)hafnium), after a reaction on the surface. It has become C16H41HfN4 (with H from the slab, bonded to the surface's O). Within the slab 1 O–H bond opened.", "structure_from": "r²SCAN+rVV10 in our DFT code relaxed it, after a search with a learned potential. That search was for the whole adsorbate and met this product on the way, so other products may lie lower, and the barrier to it wasn't calculated. In that functional it lies at -2.52 eV from the clean slab and the free adsorbate.", "series": ["Core levels of the products of the adsorption of compounds of Hf on amorphous Al₂O₃ with 7.2 OH per nm², changing the ligands", "Core levels of the products of the adsorption of Hf(NEt2)4 on hydroxylated amorphous oxides, changing the oxide"], "slab": "The slab was cut from a glass that the learned potential PET-MAD-S 1.6 quenched from the melt, and that r²SCAN+rVV10 relaxed to zero stress. Its lower part is held, and carries three split water molecules. That potential placed the water, and annealed the slab, and r²SCAN+rVV10 then chose among several forms. The cell holds 2 copies of that patch, and the counts and areas in its description are for one. Here its cell has 72 Al, 122 O, 68 H, Hf, 16 C and 4 N in all, on 2.22 nm², which makes 0.45 of the added species per nm². This is one patch of 1.1 nm² of one glass, whose sites differ from each other and from other patches'. The clean face is metastable, as a rearranged form of a slab of 111 atoms lies about 1.0 eV lower in r²SCAN+rVV10.", "definition": "A binding energy is the energy that takes one electron out of that atom's core shell, with the other electrons relaxed and the nuclei held, as in the main line of an X-ray photoelectron spectrum (XPS). It counts from the clean face's vacuum level, with the substrate's own lines held where they are on the clean face, as spectra are aligned in practice. A measured spectrum counts from the sample's Fermi level, and so lies several eV lower, so it's the distances between the lines here, the substrate's included, that compare with one. A shift is this line less the other, so that a positive one is a higher binding energy. Its initial-state part is the change in the depth of the shell's Kohn–Sham level without a hole, and its final-state part is the rest, which is negative where the hole is better screened. Satellites, multiplets and vibrations are left out.", "method": "Plane-wave PAW DFT in VASP 6.6.1, in r²SCAN, HSE06 and PBEsol, all on that one structure, with a cutoff of 450 eV, real-space projectors, Gaussian smearing of 0.05 eV, the Γ point, and the Coulomb kernel cut off across the vacuum. The PAW files are Al_GW, O, H, Hf_sv_GW, C and N_GW. Each energy is the difference of two self-consistent total energies, with and without the hole (ΔSCF). The hole is spherical and has no spin, and the rest of the core is frozen. The runs have no spin. The electron leaves the slab. Our own classical correction turns the thin slab, with a hole in every cell, into a thick solid with one hole. It treats the hole as a charge in a layered dielectric (after Komsa and Pasquarello, Phys. Rev. Lett. 110, 095505, 2013), whose permittivity is the slab's own answer to a field in r²SCAN. With a hole the bands' fillings are held, with few or no empty bands, so VASP's warnings of too few bands and of their order are expected. The energy is minimised until a step gains under 3 meV, or for at most 16 steps (twice, if those still gain over 30), in PBEsol from the ground state's orbitals, and then in each other functional from the last one's. That aims at the state which grows out of the ground state, though where the hole pulls an empty level down, electrons can drift into it. Charges are Bader's, from critic2, and count the hole's own. They're only a rough guide to a shift, since a hole makes its atom's basin swell, and the border between two atoms of one element moves easily. So a species' gain of Bader electrons overstates what the hole draws from the slab, most of all where its atom is bonded to the surface. A bond here is a distance within about 0.4 Å of the sum of two covalent radii.", "scale": "The calculation gives only differences, so each functional is made to match one measured line of each element, which no shift depends on: Hf 4f7/2 at 14.2 eV from the Fermi level in hafnium (as given by the X-Ray Data Booklet), with HSE06 made to match r²SCAN on HfCl4 gas instead; N 1s at 405.52 eV in NH3 gas (as given by Jana and Herbert, 2023); C 1s at 290.84 eV in CH4 gas (as given by Wang and Chong, 2025); O 1s at 539.9 eV in H2O gas (as given by Ozaki et al., 2016); Al 2p3/2 at 72.7 eV from the Fermi level in aluminium (as given by Preobrajenski et al., 2021), with HSE06 made to match r²SCAN on AlCl3 gas instead. ", "known_errors": "Our lab check was on OH, water and small molecules on oxides, half of them on TiO₂. r²SCAN missed 14 measured shifts between two lines of one element in one sample by 0.30 eV on average, or 11% of their mean size (HSE06 by 0.31 eV and PBEsol by 0.29 eV), and by 1.1 at most, and had the right sign in 14 of the 14 of 0.2 eV or more. It missed 4 distances between lines of unlike elements by 0.34 eV on average, or 0.16% (HSE06 by 0.26 eV and PBEsol by 0.53 eV), and by 0.5 at most. That met our own marks. It had no case like this one, with such a species on this sort of substrate, so these values' errors may be larger. A transition metal's own line in a compound is less sure: r²SCAN missed 6 measured shifts of Ti, Cr, Fe and Co between gases by 0.45 eV on average, or 18% (HSE06 by 0.30 eV). The scale of Hf and Al is set in a metallic crystal, and carries over to other materials less well. On such scales r²SCAN's binding energies of gases were off from measurements by -0.1 to +0.1 eV for Sn, -1.2 to -0.3 eV for Ti, -1.1 to -0.3 eV for Cr, +0.3 to +0.4 eV for Fe and +0.2 to +0.9 eV for Co (at most 0.3%), and no other element was tested. A distance between such a line and another element's has that error too, and shifts between like compounds should be surer. On the molecules by which we chose the PAW files, r²SCAN's shifts differed on average from those of all-electron PySCF, whose whole core relaxes, by 0.04 eV for Hf (2%; 3 molecules; 0.25 eV in the final-state part alone), 0.04 eV for N (1%; 8 molecules; 0.02 eV in the final-state part alone), 0.05 eV for C (1%; 10 molecules; 0.03 eV in the final-state part alone), 0.03 eV for O (2%; 8 molecules; 0.05 eV in the final-state part alone) and 0.15 eV for Al (6%; 6 molecules; 0.09 eV in the final-state part alone). In tests on a few insulators and semiconductors, a line moved by 0.03 eV on average and 0.16 at most with the holes twice as far apart, at the same coverage (21 holes, in PBEsol); by 0.03 eV on average and 0.10 at most with a thicker slab (9 holes, in PBEsol); by 0.01 eV on average and 0.08 at most with a finer k-mesh (15 holes, in PBEsol); by 0.03 eV on average and 0.13 at most with a cutoff of 600 eV and exact projectors (9 holes, in r²SCAN). Between our thin slabs of one compound, the distance of the substrate's own lines from each other varies by up to about 0.4 eV (0.7 in SrTiO₃). No shift of a surface species from a free molecule was checked against measurements, and such a one also has the error of the face's vacuum level. The lines are for this coverage, and include the field of the species in the other cells. In three PBEsol tests outside metals, a quarter of the coverage moved a line by 0.14 to 0.37 eV, or 14 to 27% of the species' change to the vacuum level. A line also depends on its structure: bonds 0.02 Å shorter moved one molecule's Hf 4f by 0.22 eV.", "substrate": {"about": "Its own lines are of a hole on one atom near the clean slab's middle, which is only 5 Å under its outermost atoms, moved by their initial-state shifts to the mean of that element's atoms there.", "binding_energy_eV": {"Al 2p3/2": {"r²SCAN": 79.2, "HSE06": 79.16, "PBEsol": 78.93}, "O 1s": {"r²SCAN": 536.03, "HSE06": 535.99, "PBEsol": 536.04}}, "standard_deviation_of_those_atoms'_levels_in_r²SCAN_eV": {"Al": 0.38, "O": 0.44}, "electronic_permittivity_in_the_slab's_middle_in_r²SCAN": 2.8, "change_of_the_vacuum_level_from_the_clean_face's_in_r²SCAN_eV": -0.25}, "lines": [{"line": "Hf 4f7/2", "atom": "Hf1", "which_is": "Hf in C16H41HfN4, bonded to 4 N, and to O of the surface", "atoms_like_it_with_itself": 1, "bond_lengths_ang": {"N": [2.05, 2.06, 2.17, 2.52], "surface O": [1.93]}, "height_over_the_clean_face's_outermost_heavy_atom_ang": 1.9, "binding_energy_eV": {"r²SCAN": 20.04, "HSE06": 20.03, "PBEsol": 19.73}, "shifts": [{"from": "free Hf(NEt2)4's Hf bonded to 4 N", "eV": {"r²SCAN": -0.01, "HSE06": -0.02, "PBEsol": -0.05}, "initial-state_part_in_r²SCAN_eV": 0.41, "final-state_part_in_r²SCAN_eV": -0.42}], "in_r²SCAN": {"bader_charge_without_and_with_the_hole_e": [2.42, 2.45], "species'_gain_of_bader_electrons_with_the_hole": 0.21, "correction_for_the_hole's_images_already_included_eV": 2.0}}, {"line": "N 1s", "atom": "N2", "which_is": "N in C16H41HfN4, bonded to H, 2 C and Hf", "atoms_like_it_with_itself": 1, "bond_lengths_ang": {"H": [1.02], "C": [1.47, 1.48], "Hf": [2.52]}, "height_over_the_clean_face's_outermost_heavy_atom_ang": 1.2, "binding_energy_eV": {"r²SCAN": 404.24, "HSE06": 404.3, "PBEsol": 404.27}, "shifts": [{"from": "free Hf(NEt2)4's N bonded to 2 C and Hf", "eV": {"r²SCAN": 1.7, "HSE06": 1.69, "PBEsol": 1.54}, "initial-state_part_in_r²SCAN_eV": 1.68, "final-state_part_in_r²SCAN_eV": 0.02}], "in_r²SCAN": {"bader_charge_without_and_with_the_hole_e": [-1.17, -1.18], "species'_gain_of_bader_electrons_with_the_hole": 0.06, "correction_for_the_hole's_images_already_included_eV": 1.94}}, {"line": "C 1s", "atom": "C3", "which_is": "C in C16H41HfN4, bonded to 2 H, N and C", "atoms_like_it_with_itself": 1, "bond_lengths_ang": {"H": [1.09, 1.1], "N": [1.47], "C": [1.53]}, "height_over_the_clean_face's_outermost_heavy_atom_ang": 2.9, "binding_energy_eV": {"r²SCAN": 290.08, "HSE06": 290.11, "PBEsol": 290.08}, "shifts": [{"from": "free Hf(NEt2)4's C bonded to 2 H, N and C (the mean of 8 such atoms, at 290.67 eV in r²SCAN, which lie from 290.57 to 290.90)", "eV": {"r²SCAN": -0.59, "HSE06": -0.6, "PBEsol": -0.61}, "initial-state_part_in_r²SCAN_eV": -0.12, "final-state_part_in_r²SCAN_eV": -0.47}], "in_r²SCAN": {"bader_charge_without_and_with_the_hole_e": [0.36, -0.74], "species'_gain_of_bader_electrons_with_the_hole": 0.08, "correction_for_the_hole's_images_already_included_eV": 2.03}}, {"line": "C 1s", "atom": "C4", "which_is": "C in C16H41HfN4, bonded to 2 H, N and C", "atoms_like_it_with_itself": 7, "bond_lengths_ang": {"H": [1.1, 1.11], "N": [1.46], "C": [1.53]}, "height_over_the_clean_face's_outermost_heavy_atom_ang": 2.2, "binding_energy_eV": {"r²SCAN": 290.35, "HSE06": 290.4, "PBEsol": 290.34}, "shifts": [{"from": "free Hf(NEt2)4's C bonded to 2 H, N and C (the mean of 8 such atoms, at 290.67 eV in r²SCAN, which lie from 290.57 to 290.90)", "eV": {"r²SCAN": -0.32, "HSE06": -0.32, "PBEsol": -0.34}, "initial-state_part_in_r²SCAN_eV": 0.3, "final-state_part_in_r²SCAN_eV": -0.62}], "in_r²SCAN": {"bader_charge_without_and_with_the_hole_e": [0.37, -0.75], "species'_gain_of_bader_electrons_with_the_hole": 0.08, "range_of_the_like_atoms'_initial-state_shifts_from_this_one_eV": [-0.05, 0.2], "correction_for_the_hole's_images_already_included_eV": 2.01}}, {"line": "N 1s", "atom": "N5", "which_is": "N in C16H41HfN4, bonded to 2 C and Hf", "atoms_like_it_with_itself": 3, "bond_lengths_ang": {"C": [1.44, 1.45], "Hf": [2.06]}, "height_over_the_clean_face's_outermost_heavy_atom_ang": 2.8, "binding_energy_eV": {"r²SCAN": 402.24, "HSE06": 402.29, "PBEsol": 402.41}, "shifts": [{"from": "free Hf(NEt2)4's N bonded to 2 C and Hf", "eV": {"r²SCAN": -0.3, "HSE06": -0.32, "PBEsol": -0.33}, "initial-state_part_in_r²SCAN_eV": 0.16, "final-state_part_in_r²SCAN_eV": -0.46}], "in_r²SCAN": {"bader_charge_without_and_with_the_hole_e": [-1.31, -1.2], "species'_gain_of_bader_electrons_with_the_hole": 0.11, "range_of_the_like_atoms'_initial-state_shifts_from_this_one_eV": [-0.07, 0.02], "correction_for_the_hole's_images_already_included_eV": 2.03}}, {"line": "C 1s", "atom": "C6", "which_is": "C in C16H41HfN4, bonded to 3 H and C", "atoms_like_it_with_itself": 8, "bond_lengths_ang": {"H": [1.09, 1.09, 1.09], "C": [1.53]}, "height_over_the_clean_face's_outermost_heavy_atom_ang": 5.3, "binding_energy_eV": {"r²SCAN": 289.85, "HSE06": 289.87, "PBEsol": 289.84}, "shifts": [{"from": "free Hf(NEt2)4's C bonded to 3 H and C", "eV": {"r²SCAN": -0.14, "HSE06": -0.13, "PBEsol": -0.14}, "initial-state_part_in_r²SCAN_eV": 0.32, "final-state_part_in_r²SCAN_eV": -0.46}], "in_r²SCAN": {"bader_charge_without_and_with_the_hole_e": [-0.02, -1.09], "species'_gain_of_bader_electrons_with_the_hole": 0.08, "range_of_the_like_atoms'_initial-state_shifts_from_this_one_eV": [-0.3, 0.18], "correction_for_the_hole's_images_already_included_eV": 2.17}}, {"line": "O 1s", "atom": "O7", "which_is": "surface O bonded to Al, and to Hf of the species", "atoms_like_it_with_itself": 1, "bond_lengths_ang": {"Al": [1.72], "species Hf": [1.93]}, "height_over_the_clean_face's_outermost_heavy_atom_ang": 0.0, "binding_energy_eV": {"r²SCAN": 534.57, "HSE06": 534.53, "PBEsol": 534.67}, "shifts": [{"from": "the substrate's own line", "eV": {"r²SCAN": -1.46, "HSE06": -1.46, "PBEsol": -1.38}, "initial-state_part_in_r²SCAN_eV": -1.04, "final-state_part_in_r²SCAN_eV": -0.42}], "in_r²SCAN": {"bader_charge_without_and_with_the_hole_e": [-1.43, -0.82], "correction_for_the_hole's_images_already_included_eV": 1.91}}], "agreement_of_the_functionals": {"shifts_whose_sign_they_agree_on": 6, "shifts_whose_sign_they_disagree_on": 0, "other_shifts_within_0.1_eV_of_zero_in_one_or_more": 1, "their_mean_span": "0.05 eV, or 8% of the shifts' mean size"}, "clean_face's_top_atoms'_binding_energies_in_r²SCAN_eV": ["O bonded to H and 2 Al, 1.3 Å deep: 537.32", "O bonded to H and 2 Al, 2.4 Å deep: 537.54", "O bonded to H and Al, 0.0 Å deep: 536.31", "O bonded to H and Al, 0.5 Å deep: 537.19", "O bonded to H and 3 Al, 2.9 Å deep: 537.35", "O bonded to 3 Al, 2.8 Å deep: 535.97", "O bonded to 3 Al, 2.8 Å deep: 536.76", "O bonded to 2 Al, 2.5 Å deep: 535.84"], "structure": {"about": "In Å, with z along the outward normal. The atoms with lines are numbered, and the rest of the species and the slab's nearest atoms follow.", "cell_ang": [[14.947, 0.0, 0.0], [-0.473, 14.837, 0.0], [0.0, 0.0, 28.0]], "atoms": ["Hf1 0.00 0.00 0.00", "N2 -0.31 -2.39 -0.75", "C3 1.39 2.77 0.98", "C4 -0.92 2.94 0.26", "N5 1.79 -0.48 0.90", "C6 1.95 -0.21 3.40", "O7 -0.28 0.11 -1.91", "H -0.95 -2.08 -1.48", "C -1.47 3.29 1.64", "N 0.30 2.13 0.23", "C 1.89 4.07 0.37", "H -1.58 2.39 2.24", "H -0.82 3.98 2.17", "H -2.45 3.76 1.55", "H -1.69 2.39 -0.29", "H -0.76 3.90 -0.28", "H 1.10 2.95 2.02", "H 2.21 2.06 1.03", "H 2.24 3.92 -0.66", "H 1.12 4.85 0.35", "H 2.73 4.46 0.95", "C -2.35 -1.58 3.07", "C -1.93 -0.24 2.46", "N -1.77 -0.24 1.02", "C -3.00 -0.42 0.26", "C -4.10 0.59 0.55", "H -2.47 -1.49 4.15", "H -1.60 -2.35 2.86", "H -3.30 -1.92 2.66", "H -2.65 0.53 2.78", "H -0.98 0.08 2.92", "H -3.42 -1.43 0.42", "H -2.75 -0.37 -0.80", "H -3.73 1.61 0.45", "H -4.51 0.48 1.56", "H -4.92 0.46 -0.16", "C -1.50 -4.61 -0.74", "C -1.01 -3.41 0.05", "C 0.86 -2.92 -1.49", "C 1.92 -3.51 -0.58", "H -2.11 -4.29 -1.60", "H -0.69 -5.22 -1.13", "H -2.12 -5.25 -0.11", "H -0.34 -3.73 0.86", "H -1.85 -2.91 0.53", "H 1.27 -2.10 -2.07", "H 0.54 -3.68 -2.21", "H 1.60 -4.43 -0.09", "H 2.82 -3.72 -1.16", "H 2.19 -2.79 0.20", "C 3.29 0.33 -0.85", "C 3.17 -0.26 0.54", "C 1.62 -1.10 2.20", "H 2.77 -0.32 -1.56", "H 4.34 0.41 -1.15", "H 2.84 1.33 -0.91", "H 3.73 -1.21 0.58", "H 3.68 0.41 1.26", "H 2.22 -2.03 2.27", "H 0.57 -1.44 2.29", "H 1.75 -0.73 4.34", "H 1.35 0.70 3.38", "H 3.00 0.08 3.40", "Al 0.33 0.91 -3.30", "H -2.10 3.76 -1.59", "H 0.61 2.54 -1.57", "H 1.62 -5.73 -1.87", "H 3.36 -4.73 -3.28", "O 3.56 -1.85 -3.28", "H -6.31 1.63 -1.90", "O 1.84 0.13 -3.87", "O -5.93 1.00 -2.51", "O 1.26 -2.46 -4.69", "O -2.16 3.90 -2.53", "Al 3.62 -0.19 -4.10", "H 4.35 -2.24 -2.85", "O -0.03 -5.32 -4.32", "Al -0.06 -3.59 -4.89", "O 0.59 2.64 -2.57", "H 5.62 -3.96 -1.59", "O 2.79 -4.53 -4.04", "O -1.47 -2.74 -4.37", "O -0.93 1.82 -4.30", "O -0.44 -0.49 -4.86", "O 1.81 -6.42 -2.51", "H -0.84 -1.38 -4.53", "O 5.68 -3.51 -2.43"]}, "run_times": ["the ground state of a slab in VASP, in PBEsol and then r²SCAN and then HSE06, with its answer to a field (283 atoms): 12,467 s on 16 vCPUs (AMD EPYC).", "a core hole of a slab in VASP, in PBEsol and then r²SCAN and then HSE06, 7 runs (283 atoms): 4,356 to 7,098 s each on 16 vCPUs (AMD EPYC)."]}